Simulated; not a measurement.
{"material": "amorphous SiO₂/largely crystalline HfO₂ with an oxide layer of 75% Sn and 25% Ga", "family": "dipole layers between amorphous silica and largely crystalline hafnia", "design": {"dopant": "Sn", "codopant": "Ga", "share": 25}, "added_cations_1e14_per_cm2": {"Ga": 1.81, "Sn": 5.44}, "method": "Learned potentials made this structure. NEP89 quenched the two films, and PET-MAD relaxed them, and then, with every mass set to 25 u, melted the middle of the stack at 5000 K, held it at 3200 K for 4.5 ps, cooled it to 1400 K in 9 ps and then to 100 K, and relaxed it. r²SCAN at 500 eV (PAW, Γ point, dipole correction) then relaxed it for up to 12 steps, towards 0.12 eV/Å. Atoms tagged 0 stayed where the potentials put them, and those tagged 2 moved as one body. The undoped stacks' and crystalline oxides' values were calculated beforehand in the DFT code, with the same PAW files. A threshold shift is the vacuum step of a blank, which is the same stack with a layer of HfO₂, less this stack's.", "check_against_measurements": "This method missed its check: for six elements, differences between mean shifts were 0.32 V off, where 0.25 was allowed and predicting no change gives 0.44. That supports a large change's direction, and not its size. The other quantities are unchecked. No measured shift was compared for Ga. No measured shift was compared for Sn.", "limits": "There is no silicon channel, gate metal or fixed charge, and the layer was put at the interface by hand. The potentials have no explicit long-range electrostatics. PET-MAD's energies favour large dipoles more than r²SCAN's do, so it probably exaggerates differences between layers. The slab's free faces can set its gap. The melt's height is fixed by an assumed volume for each oxide, which the added thickness mostly repeats.", "note": "This is one small glass. Its step scatters from glass to glass by 0.6 to 1.2 V, depending on the layer, so only the mean of many is a prediction. A state's shares are as the DFT code divides it among the atoms, and another division would give other shares.", "zero_of_the_shifts": "The blank only adds HfO₂ to HfO₂, which should shift nothing, yet its vacuum step lies 0.26 ± 0.05 V from that of the stack with no layer, for an unknown cause. So the zero of these shifts is unsure by about that much, and those from the blank were mostly more negative than the measured ones.", "threshold_shift_of_all_cells_V": {"mean": 0.114, "standard_error": 0.069, "cells": 120, "mean_from_the_stack_with_no_layer": 0.375}, "r2SCAN": {"vacuum_step_hafnia_less_silica_eV": -2.068, "slab_gap_eV": 2.996, "highest_filled_state_shares": {"O": 0.96, "Si": 0.03, "Hf": 0.0, "Sn": 0.01, "Ga": 0.0}, "lowest_empty_state_shares": {"O": 0.58, "Si": 0.01, "Hf": 0.11, "Sn": 0.29, "Ga": 0.01}, "threshold_shift_V": 1.042, "largest_force_left_eV_per_angstrom": 0.647, "dopants": {"Ga": {"effective_coordination_number": 3.84, "oxygen_bond_angstrom": 1.832, "share_of_its_oxygens_on_Si": 0.38, "share_of_its_oxygens_on_Hf": 0.62}, "Sn": {"effective_coordination_number": 4.74, "oxygen_bond_angstrom": 2.025, "share_of_its_oxygens_on_Si": 0.31, "share_of_its_oxygens_on_Hf": 0.62}}, "Si_O_Si_bridges": 44, "oxygens_on_one_Si": 9, "O_O_bonds": 0}, "structure_from_the_learned_potentials": {"cell_angstrom": [10.5, 10.5, 29.0], "elements": "O Si O Si O O O O O O Si O Si O O O O Si O Si O O O Si O O Si O O O O Si Si Si O O Si O Si O O O O O O O Si Si Si O Si O Si Si O Si O O O O Si O Si Si O O O O O O Si O O Hf O O O O O O O Hf O O Hf O O Hf Hf Hf Hf O O O O O Hf O O O O O Hf O Hf Hf Hf O Hf O Hf Hf O O O Hf O Hf Hf O O O O Hf O O O O O O Hf O O Hf O O Hf O O Hf Hf O O O O O O Sn Sn Sn O Sn O O O Sn O O O O Ga O O Sn Ga O O", "tags": "10001100010110110101101110011001111100011100111000100111100001000000010011211212221112221112221121211221212112211211211221221222211222112112221111111111111111111111111", "positions_angstrom": [[1.504, 2.576, 10.425], [8.499, 0.38, 6.327], [6.005, 5.307, 7.92], [9.253, 5.872, 6.862], [5.705, 4.768, 11.86], [7.022, 3.826, 9.765], [2.183, 1.842, 8.108], [8.112, 10.235, 7.77], [0.698, 2.908, 6.188], [6.348, 8.937, 9.075], [9.8, 2.844, 7.035], [9.836, 6.241, 10.493], [0.96, 1.616, 9.234], [5.594, 0.103, 7.301], [3.256, 3.65, 12.061], [8.665, 0.569, 11.141], [1.512, 9.627, 7.777], [6.042, 7.775, 10.085], [10.091, 1.973, 8.371], [8.94, 7.278, 9.696], [4.393, 4.083, 9.714], [7.318, 10.379, 5.315], [6.541, 0.932, 9.697], [4.202, 4.664, 11.231], [4.975, 8.32, 11.314], [7.854, 5.862, 6.03], [1.434, 7.113, 6.013], [10.281, 9.481, 12.407], [2.686, 8.28, 9.781], [1.994, 0.681, 5.748], [9.397, 4.352, 7.401], [2.35, 8.781, 14.426], [9.886, 10.007, 10.943], [2.408, 2.255, 11.739], [9.135, 6.776, 13.045], [4.855, 6.824, 9.519], [5.011, 2.874, 6.112], [5.503, 6.865, 5.812], [4.252, 7.87, 5.82], [7.429, 7.035, 10.338], [2.933, 9.068, 12.927], [0.563, 0.271, 10.085], [9.069, 6.907, 8.126], [4.816, 9.271, 5.104], [9.372, 8.799, 9.971], [0.594, 5.044, 12.175], [7.05, 3.934, 11.396], [2.5, 8.381, 8.168], [2.096, 2.129, 6.504], [8.59, 2.023, 6.305], [3.76, 7.396, 10.606], [5.71, 4.23, 5.531], [5.738, 3.947, 8.796], [9.615, 5.652, 11.997], [8.413, 4.54, 11.953], [7.108, 0.947, 11.244], [1.511, 2.223, 13.09], [1.685, 7.072, 7.632], [0.053, 6.23, 5.894], [9.991, 10.393, 6.021], [1.025, 9.971, 6.246], [3.346, 6.066, 11.403], [6.66, 10.376, 8.483], [6.28, 5.552, 6.318], [3.852, 8.416, 7.287], [5.303, 1.534, 5.23], [3.381, 3.003, 6.078], [5.571, 2.79, 7.657], [1.128, 8.597, 5.418], [6.895, 2.406, 11.904], [5.718, 0.02, 5.678], [2.946, 6.941, 5.327], [1.208, 10.387, 20.258], [8.268, 7.682, 17.173], [6.434, 9.209, 22.076], [4.702, 2.526, 20.334], [7.159, 7.824, 19.13], [6.432, 3.962, 22.077], [9.915, 7.365, 17.966], [8.185, 3.636, 23.888], [8.184, 8.887, 23.889], [4.682, 5.076, 22.371], [2.977, 4.032, 18.785], [1.755, 7.728, 19.758], [9.905, 0.864, 19.743], [9.933, 9.21, 22.073], [1.191, 1.194, 23.836], [8.183, 10.325, 22.363], [5.308, 0.833, 16.267], [2.845, 2.317, 19.814], [6.33, 4.239, 16.901], [9.936, 1.235, 21.882], [4.685, 1.194, 23.835], [2.93, 3.963, 22.078], [0.739, 2.469, 19.779], [1.878, 10.175, 15.172], [4.684, 10.324, 22.364], [4.688, 10.063, 20.208], [1.181, 3.634, 23.896], [2.888, 0.9, 18.371], [7.982, 0.061, 20.164], [6.433, 6.486, 21.886], [2.933, 7.74, 23.468], [7.884, 3.371, 16.187], [2.932, 2.487, 23.463], [3.08, 4.223, 16.683], [9.934, 2.489, 23.464], [1.645, 2.701, 16.543], [6.595, 5.96, 19.626], [1.179, 8.887, 23.89], [1.183, 5.074, 22.37], [1.462, 0.687, 16.762], [6.304, 10.41, 12.189], [2.936, 1.24, 21.876], [8.312, 5.2, 20.261], [2.901, 5.979, 19.689], [4.679, 3.634, 23.892], [2.859, 9.426, 19.495], [6.328, 9.648, 19.013], [9.936, 3.959, 22.077], [8.176, 1.197, 23.833], [6.205, 1.126, 18.311], [1.189, 6.446, 23.84], [1.182, 10.326, 22.362], [10.279, 4.457, 14.727], [2.938, 6.49, 21.883], [2.932, 9.214, 22.081], [9.933, 6.486, 21.886], [8.185, 6.446, 23.841], [2.37, 6.258, 17.538], [6.576, 2.209, 19.91], [6.431, 1.236, 21.877], [4.684, 8.884, 23.889], [6.434, 7.738, 23.468], [1.111, 5.143, 20.292], [4.748, 2.917, 16.508], [9.934, 7.742, 23.465], [7.193, 6.027, 17.423], [8.667, 2.542, 19.669], [6.431, 2.489, 23.461], [8.185, 5.076, 22.368], [4.683, 6.443, 23.845], [8.98, 8.696, 15.349], [4.753, 5.426, 20.304], [7.848, 9.6, 17.541], [2.172, 9.082, 17.561], [6.431, 3.982, 18.83], [9.987, 4.116, 19.675], [8.734, 0.088, 16.05], [1.382, 4.124, 13.656], [10.113, 1.413, 15.589], [4.419, 10.335, 12.716], [1.091, 7.787, 14.441], [3.633, 8.07, 15.158], [4.208, 7.646, 18.97], [9.875, 3.347, 16.213], [10.257, 0.288, 17.829], [2.768, 4.738, 14.85], [4.729, 5.632, 16.728], [7.026, 0.765, 15.434], [9.996, 8.207, 13.684], [5.146, 9.432, 17.242], [10.134, 4.483, 17.773], [4.026, 7.586, 16.967], [1.13, 7.591, 17.989], [4.445, 0.536, 14.579], [3.456, 1.06, 11.513]]}, "structure_after_r2SCAN": {"cell_angstrom": [10.5, 10.5, 29.0], "elements": "O Si O Si O O O O O O Si O Si O O O O Si O Si O O O Si O O Si O O O O Si Si Si O O Si O Si O O O O O O O Si Si Si O Si O Si Si O Si O O O O Si O Si Si O O O O O O Si O O Hf O O O O O O O Hf O O Hf O O Hf Hf Hf Hf O O O O O Hf O O O O O Hf O Hf Hf Hf O Hf O Hf Hf O O O Hf O Hf Hf O O O O Hf O O O O O O Hf O O Hf O O Hf O O Hf Hf O O O O O O Sn Sn Sn O Sn O O O Sn O O O O Ga O O Sn Ga O O", "tags": "10001100010110110101101110011001111100011100111000100111100001000000010011211212221112221112221121211221212112211211211221221222211222112112221111111111111111111111111", "positions_angstrom": [[1.578, 2.404, 10.475], [8.499, 0.38, 6.327], [6.005, 5.307, 7.92], [9.253, 5.872, 6.862], [5.79, 4.694, 11.84], [7.03, 3.722, 9.726], [2.183, 1.842, 8.108], [8.112, 10.235, 7.77], [0.698, 2.908, 6.188], [6.363, 8.86, 8.932], [9.8, 2.844, 7.035], [9.848, 6.176, 10.386], [0.969, 1.574, 9.219], [5.594, 0.103, 7.301], [3.368, 3.572, 11.962], [8.759, 0.418, 11.334], [1.512, 9.627, 7.777], [6.038, 7.744, 9.992], [10.091, 1.973, 8.371], [8.915, 7.239, 9.676], [4.408, 4.1, 9.694], [7.318, 10.379, 5.315], [6.609, 0.802, 9.803], [4.281, 4.678, 11.204], [5.161, 8.442, 11.252], [7.854, 5.862, 6.03], [1.434, 7.113, 6.013], [10.59, 9.241, 12.266], [2.727, 8.288, 9.789], [1.994, 0.681, 5.748], [9.397, 4.352, 7.401], [2.757, 7.817, 13.95], [9.972, 9.896, 10.919], [2.434, 2.189, 11.831], [9.365, 6.483, 12.968], [4.787, 6.808, 9.683], [5.011, 2.874, 6.112], [5.503, 6.865, 5.812], [4.252, 7.87, 5.82], [7.416, 6.992, 10.311], [3.166, 8.395, 12.424], [0.55, 0.201, 10.011], [9.069, 6.907, 8.126], [4.816, 9.271, 5.104], [9.333, 8.754, 9.968], [0.674, 4.753, 11.819], [7.091, 3.826, 11.341], [2.5, 8.381, 8.168], [2.096, 2.129, 6.504], [8.59, 2.023, 6.305], [3.732, 7.532, 10.859], [5.71, 4.23, 5.531], [5.738, 3.947, 8.796], [9.722, 5.426, 11.804], [8.49, 4.376, 11.831], [7.205, 0.844, 11.338], [1.59, 2.398, 13.184], [1.685, 7.072, 7.632], [0.053, 6.23, 5.894], [9.991, 10.393, 6.021], [1.025, 9.971, 6.246], [3.449, 6.046, 11.546], [6.66, 10.376, 8.483], [6.28, 5.552, 6.318], [3.852, 8.416, 7.287], [5.303, 1.534, 5.23], [3.381, 3.003, 6.078], [5.571, 2.79, 7.657], [1.128, 8.597, 5.418], [6.973, 2.33, 11.926], [5.718, 0.02, 5.678], [2.946, 6.941, 5.327], [2.199, 9.707, 19.726], [9.057, 7.04, 16.639], [7.33, 8.445, 21.57], [5.531, 1.825, 19.881], [8.0, 7.062, 18.563], [7.328, 3.198, 21.571], [10.707, 6.677, 17.396], [9.081, 2.872, 23.382], [9.08, 8.123, 23.383], [5.578, 4.312, 21.865], [3.814, 3.256, 18.291], [2.598, 7.008, 19.304], [10.825, 0.116, 19.237], [10.829, 8.446, 21.566], [2.087, 0.43, 23.33], [9.079, 9.561, 21.856], [5.779, 0.139, 16.117], [3.707, 1.499, 19.256], [7.213, 3.52, 16.3], [10.832, 0.471, 21.375], [5.581, 0.43, 23.329], [3.826, 3.199, 21.572], [1.643, 1.734, 19.36], [2.045, 9.095, 14.615], [5.58, 9.56, 21.857], [5.547, 9.308, 19.722], [2.077, 2.87, 23.39], [3.889, 0.181, 17.679], [8.929, -0.772, 19.694], [7.329, 5.722, 21.38], [3.829, 6.976, 22.961], [8.734, 2.366, 15.847], [3.829, 1.723, 22.957], [3.827, 3.53, 16.21], [10.83, 1.725, 22.958], [2.402, 1.982, 16.02], [7.464, 5.19, 19.067], [2.075, 8.123, 23.384], [2.079, 4.31, 21.864], [2.29, -0.081, 16.087], [6.373, 10.412, 12.355], [3.832, 0.476, 21.369], [9.161, 4.429, 19.75], [3.776, 5.217, 19.208], [5.575, 2.87, 23.385], [3.776, 8.635, 18.934], [7.28, 8.921, 18.65], [10.832, 3.195, 21.57], [9.072, 0.433, 23.327], [6.962, 0.389, 17.932], [2.085, 5.682, 23.333], [2.078, 9.562, 21.856], [10.657, 4.302, 14.646], [3.834, 5.726, 21.377], [3.828, 8.45, 21.575], [10.829, 5.722, 21.38], [9.081, 5.682, 23.335], [3.168, 5.518, 17.122], [7.394, 1.58, 19.435], [7.328, 0.472, 21.371], [5.58, 8.12, 23.383], [7.33, 6.974, 22.962], [1.97, 4.41, 19.795], [5.532, 2.279, 16.04], [10.83, 6.978, 22.959], [8.077, 5.284, 16.814], [9.534, 1.762, 19.227], [7.327, 1.725, 22.955], [9.081, 4.312, 21.862], [5.58, 5.679, 23.339], [9.659, 8.263, 14.99], [5.647, 4.668, 19.794], [8.665, 9.0, 17.132], [3.01, 8.298, 17.024], [7.268, 3.256, 18.241], [10.858, 3.347, 19.205], [9.238, -0.348, 15.595], [1.717, 4.47, 13.433], [10.828, 0.7, 15.123], [4.502, 10.03, 12.665], [1.554, 6.75, 13.749], [4.129, 7.291, 14.628], [5.009, 6.845, 18.48], [10.752, 2.664, 15.675], [11.257, -0.358, 17.368], [3.279, 4.428, 14.602], [5.542, 4.946, 16.208], [7.398, 0.038, 15.104], [10.479, 7.822, 13.372], [5.882, 8.635, 16.861], [11.025, 3.672, 17.326], [4.783, 6.844, 16.439], [1.919, 6.838, 17.581], [4.395, -0.19, 14.691], [3.392, 0.866, 11.775]]}, "run_times": ["melt and quench of 2 cells with the learned potential PET-MAD, 64 runs (167 atoms): 2,105 to 6,058 s each on 4 vCPUs (AMD EPYC, Intel Xeon).", "r²SCAN relaxation, 128 runs (167 atoms): 113 to 1,350 s each on 16 vCPUs (AMD EPYC, Intel Xeon).", "HSE06 single point, 4 runs (167 atoms): 551 to 1,048 s each on 16 vCPUs (Intel Xeon)."]}